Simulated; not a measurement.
{"formula": "ZrTi2O6", "space_group": "Cm", "property": "second-order optical susceptibility", "method": {"name": "r²SCAN perturbation theory to third order, for the electrons at low frequency with the ions held", "program": "The DFT code, with our own scripts for the figures over directions", "known_error": "In our tests on 17 crystals with gaps over 1.5 eV in r²SCAN, a main entry was typically 15% from the one measured with infrared light and at worst 3 times it, in NaNO₂, and small entries were far rougher."}, "notes": ["The response has local fields but no excitons, and keeps r²SCAN's own gap, which is about 3.4 eV on its k-mesh, though a mesh can miss the band edges.", "d is half of χ⁽²⁾, in Voigt's notation with x along a, y along b and z normal to both. Symmetry, and Kleinman's at low frequency, gives the entries that aren't listed, and all change sign in the inverted crystal.", "A powder's d is Kurtz and Perry's root mean square over orientations, which ignores phase matching. The largest d is a size, without its sign.", "Miller's ratio is the powder's d over the cube of the mean linear susceptibility.", "The remaining notes are on the crystal's structure and ground state.", "In a wide-gap oxide of Ti, V, Nb, Ta, Mo or W, the gap in r²SCAN is typically 0 to 15% below the measured edge of absorption, by our tests."], "values": {"powder_d_pm_per_V": 6.4, "largest_d_with_pump_and_harmonic_polarised_alike_pm_per_V": 9.35, "light_polarised_for_that_d": "at θ = 52° from z and φ = 86° from x", "d_pm_per_V": {"d11": -8.03, "d32": -7.54, "d33": -2.83, "d12": -1.03, "d13": 0.5, "d31": -0.27}, "refractive_indices_for_light_polarised": {"at θ = 26° from z and φ = 180° from x": 2.248, "at θ = 64° from z and φ = 0° from x": 2.355, "along b": 2.362}, "miller_ratio_pm_per_V": 0.076}, "structure": {"cell": {"a": 9.819, "b": 3.653, "c": 6.625, "beta": 118.86}, "sites": [["Zr", "2a", 0, 0, 0], ["Ti", "2a", 0.1547, 0, 0.6007], ["Ti", "2a", 0.7991, 0, 0.3573], ["O", "2a", 0.2382, 0, 0.3471], ["O", "2a", 0.3344, 0, 0.8723], ["O", "2a", 0.6215, 0, 0.0568], ["O", "2a", 0.6812, 0, 0.5496], ["O", "2a", 0.9464, 0, 0.2632], ["O", "2a", 0.9913, 0, 0.6725]], "relaxed_in": "r²SCAN", "starting_structure": "a calculated one from the Alexandria database"}, "ground_state": {"method": "r²SCAN", "program": "dft", "energy_above_hull_meV_per_atom": 45, "magnetic_order": "none"}, "notes_on_the_results": {"notes": ["The remaining notes are on the crystal's structure and ground state.", "Another structure of this formula, one from the Materials Project in space group P1, lies 12 meV per atom below the crystal."]}, "run_times": {"this_property": ["r²SCAN DFPT Raman tensors and χ⁽²⁾ with their ground state (9 atoms, 75 k-points, further k-points of its own for the field's response): 51 s on 16 vCPUs (AMD EPYC)."]}}